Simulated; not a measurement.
{"formula": "V6SiSb", "space_group": "Pm-3", "property": "Bader charges", "method": {"name": "r²SCAN, with Bader's analysis of the density", "program": "our DFT code", "known_error": "In our tests on over 100 crystals, our DFT code's and VASP's mean charges of an element differed by 0.01 e in the median, and by about 0.3 e at most, in perchlorates, where our DFT code's match a calculation with all the electrons."}, "notes": ["A Bader charge is not an oxidation state: in a salt it's usually smaller, and in an alloy it also counts how the atoms share the space.", "Our own script averages the atoms' charges, and gives any maximum of the density on a bond between two like atoms of a non-metal or metalloid to those atoms.", "Electrons between the atoms, as in an electride, count as an atom's unless the density has a maximum there.", "The values leave out spin–orbit coupling."], "values": {"mean_charges_e": {"V": 0.46, "Si": -1.35, "Sb": -1.43}, "mean_basin_volumes_Å3": {"V": 11.8, "Si": 17.9, "Sb": 22.0}}, "structure": {"cell": {"a": 4.799}, "sites": [["V", "6f", 0.2365, 0, 0.5], ["Si", "1a", 0, 0, 0], ["Sb", "1b", 0.5, 0.5, 0.5]], "relaxed_in": "r²SCAN", "starting_structure": "a calculated one, made by putting other elements into a structure from the Materials Project or the Crystallography Open Database and relaxing it with the learned potential PET-OMat"}, "ground_state": {"method": "r²SCAN", "program": "our DFT code", "energy_above_hull_meV_per_atom": 25, "magnetic_order": "none"}, "run_times": {"this_property": ["Our DFT code, r²SCAN single point with Bader charges (8 atoms, 864 k-points): 16 s on 4 vCPUs (AMD EPYC)."]}}